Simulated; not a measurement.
{"formula": "La3FeGaS7", "space_group": "P6_3", "property": "magnetic ordering temperature, exchange couplings and magnons", "method": {"name": "r²SCAN linear response, with a classical Monte Carlo", "program": "The DFT code and UppASD 6.0.2"}, "notes": ["These values belong to the calculated collinear order, which may well not be the real one, and another order would have others.", "The spins are turned slightly, with all the electrons free to relax, and the energy is mapped on E = −Σ J e·e over pairs of unit vectors, so a positive J favours parallel spins.", "The magnons are from linear spin-wave theory without anisotropy.", "The Curie–Weiss temperature is much rougher than an ordering temperature, and can have the wrong sign where couplings compete.", "A coupling's neighbours are the number of such pairs that an atom of its first site has, on average.", "With the same couplings, quantum spins S would have mean-field and Curie–Weiss temperatures (S + 1)/S times as large as these classical ones.", "The remaining notes are on the crystal's structure and ground state.", "r²SCAN can choose the wrong magnetic order, or give one to a crystal that really has none."], "caution": "Some of these results are doubtful; see the notes after them.", "values": {"neel_temperature_K": null, "mean_field_temperature_K": 305, "curie_weiss_temperature_K": -308, "model_keeps_the_order": true, "magnon_bandwidth_meV": 40, "fastest_magnon_speed_km_per_s": 19, "slowest_magnon_speed_km_per_s": 0.68, "mean_spins_with_what_they_induce_μB": {"Fe": 3.9}, "chief_couplings": [{"pair": "Fe–Fe", "distance_Å": 3.05, "neighbours": 2, "spins": "opposed", "J_meV": -39.3}, {"pair": "Fe–Fe", "distance_Å": 6.09, "neighbours": 2, "spins": "parallel", "J_meV": -0.15}, {"pair": "Fe–Fe", "distance_Å": 9.14, "neighbours": 2, "spins": "opposed", "J_meV": -0.38}, {"pair": "Fe–Fe", "distance_Å": 10.64, "neighbours": 12, "spins": "opposed", "J_meV": -0.02}]}, "structure": {"cell": {"a": 10.195, "c": 6.094}, "sites": [["La", "6c", 0.1425, 0.3737, 0], ["Fe", "2a", 0, 0, 0.2074], ["Ga", "2b", "1/3", "2/3", 0.5801], ["S", "2b", "1/3", "2/3", 0.2133], ["S", "6c", 0.0885, 0.2287, 0.4512], ["S", "6c", 0.0983, 0.5792, 0.7264]], "relaxed_in": "r²SCAN", "starting_structure": "a measured one from the Crystallography Open Database"}, "ground_state": {"method": "r²SCAN", "program": "dft", "energy_above_hull_meV_per_atom": 0, "magnetic_order": "antiferromagnetic", "kind_of_order_is_decided_in_this_method": false}, "notes_on_the_results": {"notes": ["In this calculation it is an insulator.", "All of one atom's couplings add up to: Fe +79.0 meV. In such a sum each counts as positive where it favours this order. The model fades them out between 7 and 14 Å, and each sum is of the faded ones, though the chief couplings are given whole. In the model, parallel spins lie 79 meV per spin above this order, with the structure held.", "In the model this order is stable against every small turn, so no spiral, canting or other order lies lower.", "In a classical Monte Carlo (UppASD) it orders at 14 K, against 305 K in mean field. Its couplings of over a twentieth of the strongest join the spins only into chains. The Monte Carlo's figure then rests on what little holds the order together, and on the shape of the sample that was simulated, so it isn't given as a value. Whether and where the real crystal orders would also depend on quantum fluctuations and on the anisotropy, which is left out.", "The response is on a k-mesh of 60 points, with a smearing of 0.05 eV.", "For Cr, Mn, Fe and Ni, r²SCAN's couplings are usually too strong (judging by Alaei et al., arXiv:2504.15764). Classical spins order too low, which partly hides that in the temperature.", "The remaining notes are on the crystal's structure and ground state.", "The ground state's band gap isn't given, since it didn't pass our checks.", "The magnetic order is undecided, since the states that were compared may fill their orbitals differently.", "A distortion to a lower symmetry strains the crystal by up to 0.6% and shifts atoms by up to 0.04 Å, which is averaged out in the structure that is given.", "Without a U, the gap in r²SCAN of a compound with moments on an open d shell can be several times too narrow."]}, "run_times": {"this_property": ["r²SCAN single point (24 atoms, 32 k-points, spin-polarised, light settings): 46 s on 16 vCPUs (AMD EPYC).", "r²SCAN single point with exchange couplings (24 atoms, 60 k-points, spin-polarised): 14 min on 16 vCPUs (Intel Xeon).", "UppASD, classical Heisenberg Monte Carlo temperature scan with the model's ground state and spin waves (2 spins and 50 couplings per cell, supercells of some thousands of spins): 2.2 min on 2 vCPUs (AMD EPYC).", "Together these used 3.9 vCPU-hours."]}}